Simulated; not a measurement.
{"formula": "Zn8Se7S", "space_group": "F-43m", "property": "point defect", "of": {"defect": "N on Se's site", "site": ["Se", "4a", 0, 0, 0]}, "method": {"name": "r²SCAN supercell at one k-point, searched from several starting structures in PBEsol, corrected for its size, and set against HSE06's band edges, with the energies of the states that are stable or nearly so from a larger supercell of 128 atoms", "program": "VASP 6.6.1, with our DFT code for the band edges and the permittivity, and pydefect 0.10.1 for the correction", "known_error": "Twenty-four acceptors' levels were 0.26 eV from measured ones on average, and mostly too deep; formation energies were 0.5 eV off for Schottky and Frenkel pairs, nearly all in halides, and a like calculation of neutral oxygen vacancies was 0.8 eV off; those tests had no larger supercell, with which 21 acceptors' error fell from 0.22 to 0.16 eV."}, "notes": ["N₂ is taken as no richer than at 1000 K and 1 bar, and all else is at 0 K.", "Only the nearest neighbours are listed, so longer bonds may be left out. An element's sites are numbered in the order in which the structure lists them. HSE06 often makes so wide a gap too narrow, by a few tenths of an eV or, in the widest, by over 2 eV, so levels may lie further from one edge or both than is given, and one just inside the true gap may be missed. The edges' error also passes into the formation energies of charged states, and of those with a shallow or localised carrier.", "The remaining notes are on the crystal's structure and ground state.", "The gap in r²SCAN is typically 20 to 30% too narrow, by our tests."], "structure": {"cell": {"a": 11.264}, "sites": [["Zn", "16e", 0.1252, 0.1252, 0.1252], ["Zn", "16e", 0.6216, 0.6216, 0.6216], ["Se", "4a", 0, 0, 0], ["Se", "24g", 0.5006, 0.25, 0.25], ["S", "4b", 0.5, 0.5, 0.5]], "relaxed_in": "r²SCAN", "starting_structure": "an ordered model of a disordered alloy, made by putting other elements into a structure from the Materials Project or the Crystallography Open Database and relaxing it with the learned potential PET-OMat"}, "values": {"host_band_gap_eV": 2.47, "stable_charges": [0, -1], "transition_levels": [{"charges": "0/-1", "above_valence_band_eV": 0.12, "below_conduction_band_eV": 2.35, "kind": "shallow acceptor"}], "formation_energy_with_fermi_level_at_valence_band_top_eV": {"+1": 3.32, "0": 2.71, "-1": 2.83}, "formation_energy_with_fermi_level_in_mid_gap_eV": 1.6, "growth_for_these_energies": {"favours_the_defect": "most", "chemical_potentials_from_elements_at_0_K_eV": {"N": -1.03, "Se": -1.7}, "in_equilibrium_with": ["N₂ gas at 1000 K and 1 bar", "elemental Zn", "solid ZnS from the Materials Project"]}}, "ground_state": {"method": "r²SCAN", "program": "our DFT code", "energy_above_hull_meV_per_atom": 5, "magnetic_order": "none"}, "notes_on_the_results": {"notes": ["Charges from +1 to −1 were calculated, in a supercell of 64 atoms whose images lie 11.3 Å apart. There, at one mean-value k-point, away from Γ, VASP relaxed 20 defect structures with PBEsol, and then, with r²SCAN, the best at each charge that the defect held. A relaxation stops, often at its first step in the second functional, once it is predicted to gain under 4 meV more in the first or 8 meV in the second, and that gain is counted. One that runs out of steps may have up to 50 meV left. The size correction (after Kumagai and Oba) uses a static permittivity of 9.4. Each of two sites of Se had its own search through the charges. The numbers here are for the site Se1, on which the defect costs least in r²SCAN, to within 0.05 eV, at a charge of −1.", "Aligned by the mean electrostatic potential, HSE06's valence-band top lies 0.34 eV below r²SCAN's, and its conduction-band bottom 0.21 eV above r²SCAN's, whose gap is 1.91 eV with the supercell's settings. Unless it is said below, a deep level stays put while those edges move, so its depth changes by that edge's shift.", "With r²SCAN, VASP also relaxed the states that are stable or nearly so in a larger supercell, of 128 atoms whose images lie 15.9 Å apart, and corrected them likewise. That changed their energies by +0.08 eV at 0 and −0.04 eV at −1. The results include those changes, while the structures and any other state's energy are the first cell's. Counting from the valence-band top, the first cell alone gave (0/−1) shallow, about 0.12 eV from the valence-band top by a hydrogen-like model.", "The level (0/−1) is shallow: no deeper state of its hole was found by a search that began in PBEsol, and a hydrogen-like model with a calculated band mass of 0.75 free-electron masses binds it by roughly 0.12 eV. No positive state was found to be stable in the gap (though the crossing (+1/−1) lies only 0.24 eV inside the valence band).", "At a charge of −1, it has 4 Zn at 1.96 Å, where Se had 4 Zn at 2.44 Å.", "At a charge of +1 it or the atoms near it can rearrange, but the best such structure that was found misses being stable by 0.60 eV where it comes nearest: it has 3 Zn at 1.99 to 2.03 Å and 1 Se at 2.02 Å, where Se had 4 Zn at 2.44 Å (of which 1 Zn is now 4.11 Å away), and lies 1.1 Å off the site, and one Se atom has moved 0.9 Å towards the defect's site.", "These energies put the crystal 5 meV per atom above its competing phases of other formulas, which is within the functional's error, so it is taken as level with them, which narrows the chemical potentials' range or fixes them.", "The levels on the other site are only for information, and are from r²SCAN's energies in the first supercell, counted from HSE06's valence-band top. On Se2 it costs 0.06 eV more in mid-gap, and has (0/−1) shallow, about 0.12 eV from the valence-band top by a hydrogen-like model."]}, "run_times": {"this_property": ["Our DFT code, r²SCAN single point (16 atoms, 3×3×3 k-mesh): 11 s on 4 vCPUs (AMD EPYC).", "Our DFT code, HSE06 single point with band energies (16 atoms, 3×3×3 k-mesh, bands at 1 k-point): 40 s on 16 vCPUs (AMD EPYC).", "Our DFT code, r²SCAN single point with band energies (16 atoms, 4×4×4 k-mesh, bands at 4 k-points): 17 s on 4 vCPUs (AMD EPYC).", "Our DFT code, r²SCAN DFPT Γ-point phonons, permittivity and Born charges with their ground state (16 atoms, 4×4×4 k-mesh, further k-points of its own for the field's response): 63 s on 16 vCPUs (AMD EPYC).", "pydefect, finite-size charge corrections, 19 runs: 1 to 3 s each on 4 vCPUs, summing to 38 s.", "Its runs, timed or not, include those on the perfect crystal, and any on an element, but not those behind its hull of competing phases."]}}